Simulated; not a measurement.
{"formula": "Ba3Sc2O5Se", "space_group": "P4/mmm", "property": "infrared spectrum", "method": {"name": "r²SCAN, from the harmonic vibrations at Γ and the Born charges", "program": "dft", "known_error": "In our tests of r²SCAN on 200 measured infrared and Raman lines of 41 crystals, half of the frequencies were within 1.6% and nine in ten within 7%, soft ones worst, but no intensity was compared with a measurement."}, "notes": ["By symmetry, the optical modes are 3A1g + B1g + 4Eg, seen in Raman spectra alone; 5A2u + 6Eu, seen in infrared spectra alone; and B2u, seen in neither.", "Only a few kinds of bond are examined in naming a mode's motion, so it may also stretch others.", "The lines are at their harmonic, transverse frequencies. Stability away from Γ wasn't calculated. Intensities are areas, averaged over directions and for a mole of the formula as it's written. A relative one has the largest as 100, and is null where symmetry forbids the line. Brackets give the direction of the field that is absorbed. Only the main shares of the kinetic energy are given.", "The remaining notes are on the crystal's structure and ground state.", "The gap in r²SCAN is typically 20 to 30% too narrow, by our tests."], "structure": {"cell": {"a": 4.169, "c": 11.54}, "sites": [["Ba", "1a", 0, 0, 0], ["Ba", "2g", 0, 0, 0.3431], ["Sc", "2h", 0.5, 0.5, 0.1713], ["O", "1c", 0.5, 0.5, 0], ["O", "4i", 0, 0.5, 0.195], ["Se", "1d", 0.5, 0.5, 0.5]], "relaxed_in": "r²SCAN", "starting_structure": "a calculated one, made by putting other elements into a structure from the Materials Project or the Crystallography Open Database and relaxing it with the learned potential PET-OMat"}, "values": {"infrared_active_lines": 11, "strongest_line_cm-1": 291, "its_intensity_km_per_mol": 4412, "total_intensity_km_per_mol": 10109, "highest_polar_longitudinal_frequency_cm-1": 778, "lines": [{"frequency_cm-1": 66, "symmetry": "Eg", "relative_intensity": null, "raman_active": true, "kinetic_energy": "Ba 85%"}, {"frequency_cm-1": 69, "symmetry": "A2u (∥ c)", "relative_intensity": 8, "raman_active": false, "kinetic_energy": "Se 60%, Ba 37%"}, {"frequency_cm-1": 72, "symmetry": "Eu (⊥ c)", "relative_intensity": 4, "raman_active": false, "kinetic_energy": "Ba 84%"}, {"frequency_cm-1": 109, "symmetry": "Eu (⊥ c)", "relative_intensity": 0, "raman_active": false, "kinetic_energy": "Se 73%, Ba 20%"}, {"frequency_cm-1": 126, "symmetry": "A1g", "relative_intensity": null, "raman_active": true, "kinetic_energy": "Ba 89%"}, {"frequency_cm-1": 139, "symmetry": "A2u (∥ c)", "relative_intensity": 0, "raman_active": false, "kinetic_energy": "Ba 67%, Se 25%"}, {"frequency_cm-1": 154, "symmetry": "Eu (⊥ c)", "relative_intensity": 18, "raman_active": false, "kinetic_energy": "O 41%, Ba 31%, Sc 27%"}, {"frequency_cm-1": 156, "symmetry": "A2u (∥ c)", "relative_intensity": 4, "raman_active": false, "kinetic_energy": "Sc 42%, Ba 32%, O 25%"}, {"frequency_cm-1": 177, "symmetry": "Eg", "relative_intensity": null, "raman_active": true, "kinetic_energy": "Sc 48%, O 37%, Ba 15%"}, {"frequency_cm-1": 212, "symmetry": "B2u", "relative_intensity": null, "raman_active": false, "kinetic_energy": "O 100%"}, {"frequency_cm-1": 229, "symmetry": "B1g", "relative_intensity": null, "raman_active": true, "kinetic_energy": "O 100%"}, {"frequency_cm-1": 245, "symmetry": "Eu (⊥ c)", "relative_intensity": 0, "raman_active": false, "kinetic_energy": "O 95%"}, {"frequency_cm-1": 278, "symmetry": "A1g", "relative_intensity": null, "raman_active": true, "kinetic_energy": "Sc 54%, O 36%"}, {"frequency_cm-1": 290, "symmetry": "Eg", "relative_intensity": null, "raman_active": true, "kinetic_energy": "O 58%, Sc 42%", "motion": "stretches Sc–O"}, {"frequency_cm-1": 291, "symmetry": "Eu (⊥ c)", "relative_intensity": 100, "raman_active": false, "kinetic_energy": "O 50%, Sc 49%", "motion": "stretches Sc–O"}, {"frequency_cm-1": 345, "symmetry": "A2u (∥ c)", "relative_intensity": 32, "raman_active": false, "kinetic_energy": "O 69%, Sc 27%"}, {"frequency_cm-1": 445, "symmetry": "Eg", "relative_intensity": null, "raman_active": true, "kinetic_energy": "O 97%", "motion": "stretches Sc–O"}, {"frequency_cm-1": 447, "symmetry": "Eu (⊥ c)", "relative_intensity": 32, "raman_active": false, "kinetic_energy": "O 97%", "motion": "stretches Sc–O"}, {"frequency_cm-1": 487, "symmetry": "A1g", "relative_intensity": null, "raman_active": true, "kinetic_energy": "O 56%, Sc 43%"}, {"frequency_cm-1": 717, "symmetry": "A2u (∥ c)", "relative_intensity": 30, "raman_active": false, "kinetic_energy": "O 89%", "motion": "stretches Sc–O"}]}, "ground_state": {"method": "r²SCAN", "program": "dft", "energy_above_hull_meV_per_atom": 0, "magnetic_order": "none"}, "notes_on_the_results": {"notes": ["The Born charges, as means over directions and each element's atoms, are 2.64 for Ba, 4.04 for Sc, −2.73 for O and −2.33 for Se. A line's dipole needn't follow from the mean Born charges, since their principal values run from −4.24 to −1.83 for O."]}, "run_times": {"this_property": ["r²SCAN DFPT Γ-point phonons, permittivity and Born charges with their ground state (11 atoms, 50 k-points, further k-points of its own for the field's response): 86 s on 4 vCPUs (Intel Xeon Platinum 8259CL)."]}}